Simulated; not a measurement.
{"formula": "WO2Cl2", "space_group": "Pmc2_1", "property": "lattice thermal conductivity", "of": {"temperature_K": 300}, "method": {"name": "harmonic phonons by finite displacements in r²SCAN+rVV10", "program": "Our DFT code for the forces and phonopy 4.13 for the interpolation, with our own scripts for the force constants and sums", "known_error": "In our tests of r²SCAN, 11 of 136 crystals with a measured structure had an imaginary mode, and in 7 crystals whose lowest mode was at 20i to 73i cm⁻¹, VASP's lay within 9 cm⁻¹ of it."}, "notes": ["Wavevectors q are in the reciprocal axes of the conventional cell.", "The values leave out spin–orbit coupling.", "The remaining notes are on the crystal's structure and ground state.", "The gap in r²SCAN+rVV10 is typically 20 to 30% too narrow, by our tests."], "caution": "Some of these results are doubtful; see the notes after them.", "structure": {"cell": {"a": 7.978, "b": 3.865, "c": 7.623}, "sites": [["W", "2a", 0, 0.0554, 0], ["O", "2a", 0, 0.0071, 0.2308], ["O", "2a", 0, 0.4925, 0.483], ["Cl", "4c", 0.2838, 0.0165, 0.4664]], "relaxed_in": "r²SCAN+rVV10", "starting_structure": "a calculated one from the Materials Project"}, "values": {"conductivity_W_per_m_K": null}, "ground_state": {"method": "r²SCAN+rVV10", "program": "our DFT code", "energy_above_hull_meV_per_atom": 17, "magnetic_order": "none"}, "notes_on_the_results": {"notes": ["No conductivity was calculated, since the Boltzmann equation needs every phonon to be real.", "There are imaginary modes at 3 of the 8 wavevectors that were calculated. The lowest calculated mode is 52i cm⁻¹ at q = (1/2, 1/2, 0). It has 93% of its kinetic energy on O. O moves furthest. So the crystal would distort at 0 K, unless zero-point motion prevents it. Heat can make such a structure stable, which harmonic phonons can't show.", "The remaining notes are on the crystal's structure and ground state.", "The crystal lies 17 meV per atom above another structure of this formula, one from our own calculations in space group Cc."]}, "run_times": {"this_property": ["Our DFT code, r²SCAN+rVV10 single point (10 atoms, 96 k-points): 25 s on 4 vCPUs (AMD EPYC).", "Our DFT code, r²SCAN+rVV10 single point, 81 runs: from 8 s (10 atoms, 96 k-points) to 17 s (20 atoms, 48 k-points) on 16 vCPUs (AMD EPYC), summing to 17 min.", "Our DFT code, r²SCAN DFPT permittivity and Born charges with their ground state (10 atoms, 72 k-points, further k-points of its own for the field's response): 21 s on 16 vCPUs (AMD EPYC).", "phonopy, phonon spectrum and thermal properties from given force constants (10 atoms): 2 s on 4 vCPUs (AMD EPYC).", "phonopy, phonon density of states from given force constants (10 atoms): 2 s on 4 vCPUs (AMD EPYC).", "Together these used 4.8 vCPU-hours."]}}